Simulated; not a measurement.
{"formula": "AgBi3O6", "space_group": "P2/m", "property": "band gap under pressure", "method": {"name": "r²SCAN, from cells of slightly less and more volume with the shape and atoms relaxed, at 0 K", "program": "dft", "known_error": "In our tests of r²SCAN on nine mostly stiff crystals without moments, the gap's dE/d ln V was on average 1.0 eV from the measured one and its dE/dP 7 meV per GPa, though a soft crystal's error per GPa can be many times that."}, "notes": ["The slopes leave out spin–orbit coupling, which can change them.", "The remaining notes are on the crystal's structure and ground state.", "r²SCAN puts Cu's and Ag's filled d levels too high, so such a compound's gap is typically 0.8 to 1.5 eV too narrow, and can close."], "structure": {"cell": {"a": 3.955, "b": 5.677, "c": 6.953, "beta": 101.26}, "sites": [["Ag", "1a", 0, 0, 0], ["Bi", "1c", 0, 0, 0.5], ["Bi", "2n", 0.3827, 0.5, 0.2371], ["O", "2l", 0.5, 0.2672, 0.5], ["O", "4o", 0.0799, 0.243, 0.8051]], "relaxed_in": "r²SCAN", "starting_structure": "a calculated one, made by putting other elements into a structure from the Materials Project or the Crystallography Open Database and relaxing it with the learned potential PET-OMat"}, "values": {"gap_slope_with_pressure_meV_per_GPa": 25.6, "gap_slope_with_log_volume_eV": -1.98, "least_direct_gap_slope_with_log_volume_eV": -2.15, "hydrostatic_bulk_modulus_GPa": 77.3}, "ground_state": {"method": "r²SCAN", "program": "dft", "energy_above_hull_meV_per_atom": 49, "band_gap_eV": 0.79, "band_gap_with_spin_orbit_eV": 0.79, "magnetic_order": "none"}, "notes_on_the_results": {"notes": ["With 2% less and more volume (steps of 0.02 in ln V), and the shape and atoms relaxed, the pressure changes by +1.63 and −1.47 GPa, which is a bulk modulus of 77.3 GPa. Each 1% of volume changes a by 0.44%, b by 0.11% and c by 0.33%, and the angles too.", "The r²SCAN gap changes by +42 meV when squeezed and by −37 meV when stretched, so dE/d ln V is −1.98 eV and dE/dP is 25.6 meV per GPa.", "The least direct gap changes by +45 meV when squeezed and by −42 meV when stretched, so its dE/d ln V is −2.15 eV and its dE/dP is 27.8 meV per GPa.", "The remaining notes are on the crystal's structure and ground state.", "The crystal's relaxation began in space group P-1 with 10 atoms in the primitive cell, and ended within 0.03 Å of the higher symmetry of space group P2/m.", "Another structure of this formula, one from Alexandria in space group P2_1/c, lies 11 meV per atom below the crystal."]}, "run_times": {"this_property": ["r²SCAN relaxation in a fixed cell, 9 runs (10 atoms, 300 k-points): from 8 s (1 step) to 16 s (5 steps) on 16 vCPUs (AMD EPYC), summing to 1.9 min.", "r²SCAN single point with band energies, 3 runs (10 atoms, 144 k-points, bands at 95 k-points): 18 s each on 4 vCPUs (AMD EPYC), summing to 54 s.", "Together these used 35 vCPU-minutes."]}}